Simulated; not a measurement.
{"formula": "Tl3TaSe4", "space_group": "I-43m", "property": "spin–orbit splittings at the band edges", "method": {"name": "r²SCAN with spin–orbit coupling", "program": "dft", "known_error": "In our tests on 11 semiconductors with no atom heavier than tellurium, r²SCAN's split-off energies were typically 5% under the measured ones (in Carrier and Wei, arXiv:cond-mat/0403409), while its gaps are usually too narrow, and its spin splittings have had only one test against measurement (Sakano et al., arXiv:1205.3005)."}, "notes": ["The bands, and so the gap, were made self-consistent with spin–orbit coupling, with no atom moved.", "Coordinates of k are in the reciprocal axes of the conventional cell.", "The remaining notes are on the crystal's structure and ground state.", "The gap in r²SCAN+rVV10 is typically 20 to 30% too narrow, by our tests.", "With spin–orbit coupling a gap in r²SCAN+rVV10 is usually too narrow, so it needn't be nearer the real one than the gap without."], "caution": "Some of these results are doubtful; see the notes after them.", "structure": {"cell": {"a": 7.873}, "sites": [["Tl", "6b", 0, 0.5, 0.5], ["Ta", "2a", 0, 0, 0], ["Se", "8c", 0.176, 0.176, 0.176]], "relaxed_in": "r²SCAN+rVV10", "starting_structure": "a calculated one from the Materials Project"}, "values": {"r²SCAN_gap_without_the_coupling_eV": 2.45, "r²SCAN_gap_with_the_coupling_eV": 2.02, "valence_top_at": "near k = (0.48, 0.48, 0)", "conduction_bottom_at": "H", "valence_spin_splitting_meV": 23, "valence_spin_splitting_coefficient_α_eV_Å": 0.5, "conduction_spin_splitting_meV": 0, "conduction_spin_splitting_coefficient_α_eV_Å": "under 0.05"}, "ground_state": {"method": "r²SCAN+rVV10", "program": "dft", "energy_above_hull_meV_per_atom": 0, "magnetic_order": "none"}, "notes_on_the_results": {"notes": ["Without the coupling, the conduction edge at N has three levels within 362 meV. With it, the second pair of levels there lies 308 meV higher than the first, and the third 519 meV higher. The closest fit to one threefold level has a split-off energy of 330 meV. That doesn't count as a value, since levels so far apart may be unrelated, and fit by chance.", "Without the coupling, the valence edge isn't a threefold level that lies clear of the other bands, so it gets no split-off energy.", "Spins at the valence edge: the band's two branches lie 23 meV apart. The edge lies 0.023 Å⁻¹ from N, where time reversal makes them meet, and 6.1 meV higher than the band there. Near N they part by 2αk, with a linear coefficient α of 0.50 eV Å along [1 1 0] and next to nothing across it. The spins keep mostly to one axis, along [1 −1 0]. Their component along it makes up 100% of their squared length, with each direction of k weighted by its splitting squared. By the same measure, Rashba's pattern makes up 55%. The points that are equivalent to it, or nearly, have other axes, and over them all the share is 33%.", "Spins at the conduction edge: the band's two branches lie within 1 meV of each other. Near H they have no splitting that is linear in k, or one with a coefficient under 0.05 eV Å."]}, "run_times": {"this_property": ["r²SCAN single point, 2 runs (8 atoms): 7 s (32 k-points) and 12 s (6×6×6 k-mesh) on 4 vCPUs (AMD EPYC).", "r²SCAN single point with band energies, 2 runs (8 atoms, 32 k-points): 8 s (bands at 7 k-points) and 9 s (bands at 19 k-points) on 4 vCPUs (AMD EPYC).", "r²SCAN+SOC single point with band energies (8 atoms, 32 k-points, with a search for the band edges over many further k-points): 12 s on 16 vCPUs (AMD EPYC).", "Together these used 5.6 vCPU-minutes."]}}